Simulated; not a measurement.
{"material": "amorphous Ti₀.₉Y₀.₁O₁.₉₅ on Si", "family": "amorphous insulators on silicon, germanium and other cubic channels", "design": {"channel": "Si", "host": "Ti", "guest": "Y", "share": 0.1, "nitrogen": 0}, "what": "one periodic stack of amorphous Ti₀.₉Y₀.₁O₁.₉₅ and Si(001), with two interfaces", "formula": "Ti35Y4O92Si88", "method": "A stack is periodic, with two abrupt interfaces on Si(001), and has no native oxide, interlayer, hydrogen or fixed charge. The insulator has just enough extra anions to take the electrons of the faces' cut bonds. The insulator was melted and quenched between the faces by the learned potential PET-MAD, with every mass set to 25 u, under restraints that keep the channel whole, its back bonds free of anions, the anions apart and the film unpolarised. Then r²SCAN relaxed it for up to about eight steps at one k-point, with the channel's inner planes held, and lined up the two sides by the potentials at their atoms. The insulator's edges are medians over 6 cells of the glass alone, which PET-MAD quenched and r²SCAN relaxed. They are from PBE0 with 1/ε∞ of exact exchange, in one snapshot of PET-MAD's zero-point and 300 K vibrations. The channel's edges are HSE06's at r²SCAN's lattice, with the valence edge raised as spin–orbit coupling raises r²SCAN's. The code is our DFT code, but for the channel's lattice and spin–orbit shift and the glass's ε∞, which are VASP's.", "check_against_measurements": {"summary": "This method failed its check, against internal photoemission from one group on 12 channels and photoemission from seven groups on silicon. Between channels, a change in the insulator's conduction edge over the channel's valence edge was 0.68 eV off (root mean square), where 0.5 was allowed and predicting no change gives 0.70. A change of insulator was 0.69 eV off for electrons, against 0.64, and 0.87 for holes, against 0.92. Without silica, both were about twice as far off as predicting no change. Against internal photoemission, the conduction edges of insulators other than silica lay 0.5 eV too low on silicon, on average, and 0.5 eV too high on germanium. Barriers for holes were 0.7 eV too high on average, and Al₂O₃'s and HfO₂'s on silicon 0.9 to 2.3 eV too high. Nine of the alloy channels weren't compared, SiGe among them. The channel's gap, which the barrier for electrons subtracts, is unchecked, as are the density, the permittivity and the bonds.", "properties": {}}, "caveats": ["The potential feels no long-range field, and it sets where the ions near the interface end up, and so the interface's dipole. Melting eight pairs again in r²SCAN moved their mean barriers by up to 0.7 eV, and the standard errors leave that out.", "A stack has a gap if r²SCAN gives it over 0.3 eV at its one k-point. The others are averaged in, and the mean is unsound if they are the majority.", "By our own rule, a cell is partly crystallised if its cations' strongest Bragg peak is over half a perfect crystal's. Glassy ones have 0.15 to 0.4 of it, and some lie between.", "The hybrid's gaps of these glasses can miss those of real films by about 2 eV either way. Silica's is 9.9 eV against a measured 8.9 (Afanas'ev and Stesmans, 2000)."], "against_photoemission": "This very pair wasn't compared. In the check's TiO₂ on Si, the barrier for holes is 1.13 eV above one group's measured value. This design may miss by another amount.", "this_stack": {"electron_barrier_ev": 0.645, "hole_barrier_ev": 2.898, "r2scan_gap_at_one_k_point_ev": 0.508}, "mean_of_all_stacks": {"electron_barrier_ev": 0.169, "hole_barrier_ev": 3.373, "percent_with_a_gap": 70.0}, "partly_crystallised": false, "strongest_bragg_peak_of_the_cations": 0.229, "mean_atom_of_the_channel_faces": {"bonds_to_insulator_anions": 1.938, "bonds_to_insulator_cations": 0.0, "bonds_along_the_face": 0.0, "share_with_under_four_bonds": 0.062}, "largest_force_left_ev_angstrom": 0.692, "quench_ps": 13.8, "structure_from_learned_potential": {"lattice_angstrom": [[10.88, 0.0, 0.0], [0.0, 10.88, 0.0], [0.0, 0.0, 30.77]], "sites_fractional": [["Si", 0.9713, 0.986, 0.4357], ["Si", 0.2768, 0.2608, 0.4463], ["Si", 0.9835, 0.4661, 0.4447], ["Si", 0.2477, 0.7917, 0.4455], ["Si", 0.4757, 0.9779, 0.4407], ["Si", 0.765, 0.2659, 0.4403], ["Si", 0.4704, 0.48, 0.4434], ["Si", 0.7727, 0.7719, 0.4412], ["Si", 0.1285, 0.3649, 0.4008], ["Si", 0.3764, 0.1252, 0.3976], ["Si", 0.1192, 0.8823, 0.3941], ["Si", 0.3576, 0.6285, 0.4037], ["Si", 0.6183, 0.377, 0.3993], ["Si", 0.8667, 0.1286, 0.3936], ["Si", 0.6223, 0.871, 0.3983], ["Si", 0.8823, 0.6226, 0.4012], ["Si", 0.0025, 0.2491, 0.3533], ["Si", 0.2504, 0.0045, 0.3527], ["Si", 0.9993, 0.7465, 0.3535], ["Si", 0.2458, 0.499, 0.3559], ["Si", 0.5009, 0.25, 0.3537], ["Si", 0.7439, 0.9968, 0.3527], ["Si", 0.4935, 0.7441, 0.3559], ["Si", 0.7498, 0.5017, 0.3556], ["Si", 0.125, 0.125, 0.3094], ["Si", 0.375, 0.375, 0.3094], ["Si", 0.125, 0.625, 0.3094], ["Si", 0.375, 0.875, 0.3094], ["Si", 0.625, 0.125, 0.3094], ["Si", 0.875, 0.375, 0.3094], ["Si", 0.625, 0.625, 0.3094], ["Si", 0.875, 0.875, 0.3094], ["Si", 0.0, 0.0, 0.2652], ["Si", 0.25, 0.25, 0.2652], ["Si", 0.0, 0.5, 0.2652], ["Si", 0.25, 0.75, 0.2652], ["Si", 0.5, 0.0, 0.2652], ["Si", 0.75, 0.25, 0.2652], ["Si", 0.5, 0.5, 0.2652], ["Si", 0.75, 0.75, 0.2652], ["Si", 0.125, 0.375, 0.221], ["Si", 0.375, 0.125, 0.221], ["Si", 0.125, 0.875, 0.221], ["Si", 0.375, 0.625, 0.221], ["Si", 0.625, 0.375, 0.221], ["Si", 0.875, 0.125, 0.221], ["Si", 0.625, 0.875, 0.221], ["Si", 0.875, 0.625, 0.221], ["Si", 0.0, 0.25, 0.1768], ["Si", 0.25, 0.0, 0.1768], ["Si", 0.0, 0.75, 0.1768], ["Si", 0.25, 0.5, 0.1768], ["Si", 0.5, 0.25, 0.1768], ["Si", 0.75, 0.0, 0.1768], ["Si", 0.5, 0.75, 0.1768], ["Si", 0.75, 0.5, 0.1768], ["Si", 0.125, 0.125, 0.1326], ["Si", 0.375, 0.375, 0.1326], ["Si", 0.125, 0.625, 0.1326], ["Si", 0.375, 0.875, 0.1326], ["Si", 0.625, 0.125, 0.1326], ["Si", 0.875, 0.375, 0.1326], ["Si", 0.625, 0.625, 0.1326], ["Si", 0.875, 0.875, 0.1326], ["Si", 0.9934, 0.9982, 0.0849], ["Si", 0.2464, 0.2527, 0.0916], ["Si", 0.0032, 0.4989, 0.0872], ["Si", 0.2514, 0.7465, 0.0857], ["Si", 0.4973, 1.0, 0.0902], ["Si", 0.7529, 0.2508, 0.0877], ["Si", 0.4998, 0.505, 0.0887], ["Si", 0.7483, 0.7585, 0.0878], ["Si", 0.1323, 0.3714, 0.044], ["Si", 0.37, 0.1278, 0.05], ["Si", 0.1254, 0.872, 0.0399], ["Si", 0.3823, 0.6261, 0.0401], ["Si", 0.6305, 0.3838, 0.046], ["Si", 0.8661, 0.127, 0.0387], ["Si", 0.6216, 0.8884, 0.0434], ["Si", 0.8733, 0.6277, 0.0449], ["Si", 0.0256, 0.2275, 0.0001], ["Si", 0.2363, 0.0264, 0.0026], ["Si", 0.0081, 0.7303, 0.9988], ["Si", 0.2896, 0.4617, 0.0008], ["Si", 0.4946, 0.2577, 0.0094], ["Si", 0.6945, 0.0479, 0.9954], ["Si", 0.5279, 0.7436, 0.9971], ["Si", 0.7309, 0.5274, 0.9998], ["Ti", 0.2813, 0.0005, 0.8166], ["O", 0.4303, 0.2015, 0.5511], ["Ti", 0.09, 0.7726, 0.8087], ["O", 0.6277, 0.6333, 0.9914], ["Ti", 0.653, 0.9378, 0.7199], ["O", 0.0165, 0.4497, 0.8049], ["O", 0.5204, 0.7367, 0.7393], ["O", 0.6772, 0.0415, 0.553], ["O", 0.5888, 0.7638, 0.8207], ["O", 0.0917, 0.0628, 0.657], ["O", 0.8669, 0.3739, 0.4481], ["Ti", 0.7018, 0.0519, 0.6197], ["O", 0.1668, 0.8033, 0.4903], ["Ti", 0.4663, 0.5585, 0.6091], ["O", 0.3614, 0.4326, 0.6262], ["O", 0.0347, 0.476, 0.4944], ["O", 0.0366, 0.5715, 0.5773], ["O", 0.8705, 0.1475, 0.7956], ["Ti", 0.5111, 0.0454, 0.5456], ["O", 0.7787, 0.3888, 0.7886], ["O", 0.317, 0.9812, 0.9622], ["Ti", 0.6276, 0.6303, 0.7122], ["O", 0.714, 0.7685, 0.6813], ["O", 0.7225, 0.7179, 0.4869], ["Ti", 0.3943, 0.4924, 0.839], ["O", 0.8258, 0.6301, 0.8257], ["Ti", 0.3592, 0.8948, 0.9137], ["O", 0.3939, 0.3553, 0.9857], ["O", 0.9848, 0.628, 0.6627], ["O", 0.9426, 0.9123, 0.547], ["O", 0.7473, 0.2534, 0.7144], ["O", 0.6346, 0.1944, 0.8395], ["O", 0.133, 0.0644, 0.5619], ["O", 0.3158, 0.913, 0.6416], ["O", 0.818, 0.3756, 0.8781], ["O", 0.637, 0.0531, 0.7609], ["O", 0.3057, 0.1964, 0.6202], ["O", 0.8998, 0.3135, 0.5604], ["O", 0.3726, 0.3729, 0.4577], ["Ti", 0.2505, 0.1933, 0.5527], ["O", 0.9193, 0.1294, 0.8848], ["O", 0.1745, 0.3368, 0.5616], ["O", 0.0461, 0.9111, 0.7314], ["O", 0.1064, 0.6722, 0.8548], ["Ti", 0.1752, 0.6199, 0.9134], ["O", 0.3703, 0.1502, 0.8213], ["O", 0.5751, 0.4705, 0.7191], ["O", 0.5908, 0.1578, 0.9851], ["O", 0.9379, 0.4239, 0.7254], ["Ti", 0.6935, 0.3497, 0.8384], ["O", 0.2866, 0.0942, 0.7087], ["O", 0.5025, 0.9401, 0.8851], ["O", 0.0232, 0.0407, 0.482], ["Ti", 0.0186, 0.9891, 0.6146], ["O", 0.7951, 0.4958, 0.9554], ["O", 0.4957, 0.2505, 0.7626], ["O", 0.7673, 0.847, 0.7638], ["O", 0.7814, 0.6068, 0.7356], ["Ti", 0.4428, 0.7794, 0.7897], ["O", 0.4984, 0.2463, 0.6713], ["O", 0.8715, 0.0753, 0.6052], ["O", 0.215, 0.53, 0.9628], ["O", 0.0107, 0.1891, 0.7267], ["Y", 0.9105, 0.7769, 0.7122], ["Ti", 0.5314, 0.1154, 0.8021], ["Ti", 0.0885, 0.9248, 0.5259], ["Ti", 0.3916, 0.0468, 0.6653], ["O", 0.7515, 0.4853, 0.5384], ["O", 0.9816, 0.8939, 0.8267], ["O", 0.5296, 0.5368, 0.4874], ["Ti", 0.9627, 0.2891, 0.8964], ["O", 0.8047, 0.4479, 0.6358], ["O", 0.103, 0.2779, 0.8619], ["Ti", 0.3016, 0.8311, 0.5919], ["O", 0.2407, 0.1958, 0.4922], ["O", 0.583, 0.6586, 0.5721], ["O", 0.5182, 0.0356, 0.4863], ["O", 0.0639, 0.3803, 0.6398], ["O", 0.8258, 0.7006, 0.5944], ["O", 0.9786, 0.284, 0.9549], ["O", 0.3706, 0.875, 0.4519], ["O", 0.2548, 0.9605, 0.8731], ["Ti", 0.6784, 0.7372, 0.621], ["Ti", 0.5885, 0.3061, 0.7168], ["O", 0.8708, 0.8821, 0.452], ["O", 0.5005, 0.9612, 0.6962], ["Ti", 0.8919, 0.5388, 0.7789], ["Ti", 0.7474, 0.3786, 0.5871], ["Ti", 0.0301, 0.4252, 0.5512], ["O", 0.5644, 0.4159, 0.5896], ["O", 0.3872, 0.9278, 0.554], ["Ti", 0.8773, 0.263, 0.7506], ["O", 0.1286, 0.829, 0.5839], ["O", 0.5146, 0.0799, 0.6146], ["Ti", 0.1322, 0.433, 0.8463], ["O", 0.556, 0.4426, 0.8468], ["O", 0.2788, 0.4081, 0.8076], ["O", 0.0061, 0.6757, 0.7676], ["O", 0.0375, 0.4787, 0.8963], ["O", 0.9603, 0.8545, 0.6436], ["O", 0.2484, 0.3485, 0.7017], ["O", 0.5583, 0.6237, 0.6526], ["Ti", 0.1101, 0.0539, 0.7202], ["O", 0.278, 0.5062, 0.8819], ["O", 0.1277, 0.1214, 0.9882], ["O", 0.4445, 0.9509, 0.7966], ["Ti", 0.4898, 0.2632, 0.6105], ["Ti", 0.6479, 0.8835, 0.9075], ["Y", 0.2838, 0.2501, 0.7628], ["Ti", 0.8864, 0.0353, 0.8379], ["Ti", 0.9474, 0.4628, 0.6685], ["O", 0.7349, 0.7482, 0.8944], ["Ti", 0.7471, 0.7909, 0.8204], ["O", 0.7417, 0.1972, 0.485], ["O", 0.7232, 0.9769, 0.9503], ["O", 0.1707, 0.0823, 0.7816], ["Y", 0.8645, 0.5869, 0.899], ["O", 0.6463, 0.8877, 0.6104], ["O", 0.3488, 0.6723, 0.5951], ["Ti", 0.2306, 0.3381, 0.6467], ["O", 0.7356, 0.0186, 0.6776], ["O", 0.0176, 0.6928, 0.9486], ["O", 0.3882, 0.6384, 0.8154], ["O", 0.2784, 0.7443, 0.9193], ["Ti", 0.9839, 0.7103, 0.6079], ["O", 0.5142, 0.8087, 0.9497], ["O", 0.7431, 0.9479, 0.8516], ["O", 0.6775, 0.2312, 0.6057], ["Ti", 0.6504, 0.6018, 0.5212], ["O", 0.2489, 0.8295, 0.7948], ["Y", 0.8568, 0.1095, 0.5323]]}, "structure_after_r2scan": {"lattice_angstrom": [[10.88, 0.0, 0.0], [0.0, 10.88, 0.0], [0.0, 0.0, 30.77]], "sites_fractional": [["Si", 0.9757, 0.9847, 0.4353], ["Si", 0.2792, 0.2613, 0.4444], ["Si", 0.9861, 0.4664, 0.4428], ["Si", 0.2524, 0.7902, 0.4426], ["Si", 0.4778, 0.9771, 0.4393], ["Si", 0.7692, 0.2663, 0.4402], ["Si", 0.4745, 0.4765, 0.4427], ["Si", 0.7764, 0.7716, 0.4396], ["Si", 0.1301, 0.3646, 0.3998], ["Si", 0.3787, 0.1249, 0.3971], ["Si", 0.1219, 0.8821, 0.3931], ["Si", 0.3625, 0.6268, 0.4037], ["Si", 0.6212, 0.3751, 0.3992], ["Si", 0.87, 0.1288, 0.3942], ["Si", 0.6245, 0.8704, 0.398], ["Si", 0.885, 0.6227, 0.4004], ["Si", 0.0028, 0.2492, 0.3528], ["Si", 0.2516, 0.0054, 0.352], ["Si", 0.0002, 0.7473, 0.3527], ["Si", 0.2481, 0.4995, 0.3554], ["Si", 0.5022, 0.2506, 0.3531], ["Si", 0.7458, 0.9978, 0.3528], ["Si", 0.4946, 0.7445, 0.3555], ["Si", 0.7507, 0.5016, 0.3553], ["Si", 0.125, 0.125, 0.3094], ["Si", 0.375, 0.375, 0.3094], ["Si", 0.125, 0.625, 0.3094], ["Si", 0.375, 0.875, 0.3094], ["Si", 0.625, 0.125, 0.3094], ["Si", 0.875, 0.375, 0.3094], ["Si", 0.625, 0.625, 0.3094], ["Si", 0.875, 0.875, 0.3094], ["Si", 0.0, 0.0, 0.2652], ["Si", 0.25, 0.25, 0.2652], ["Si", 0.0, 0.5, 0.2652], ["Si", 0.25, 0.75, 0.2652], ["Si", 0.5, 0.0, 0.2652], ["Si", 0.75, 0.25, 0.2652], ["Si", 0.5, 0.5, 0.2652], ["Si", 0.75, 0.75, 0.2652], ["Si", 0.125, 0.375, 0.221], ["Si", 0.375, 0.125, 0.221], ["Si", 0.125, 0.875, 0.221], ["Si", 0.375, 0.625, 0.221], ["Si", 0.625, 0.375, 0.221], ["Si", 0.875, 0.125, 0.221], ["Si", 0.625, 0.875, 0.221], ["Si", 0.875, 0.625, 0.221], ["Si", 0.0, 0.25, 0.1768], ["Si", 0.25, 0.0, 0.1768], ["Si", 0.0, 0.75, 0.1768], ["Si", 0.25, 0.5, 0.1768], ["Si", 0.5, 0.25, 0.1768], ["Si", 0.75, 0.0, 0.1768], ["Si", 0.5, 0.75, 0.1768], ["Si", 0.75, 0.5, 0.1768], ["Si", 0.125, 0.125, 0.1326], ["Si", 0.375, 0.375, 0.1326], ["Si", 0.125, 0.625, 0.1326], ["Si", 0.375, 0.875, 0.1326], ["Si", 0.625, 0.125, 0.1326], ["Si", 0.875, 0.375, 0.1326], ["Si", 0.625, 0.625, 0.1326], ["Si", 0.875, 0.875, 0.1326], ["Si", 0.9928, 0.9988, 0.0858], ["Si", 0.2457, 0.2541, 0.0911], ["Si", 0.0053, 0.498, 0.0871], ["Si", 0.2533, 0.7444, 0.086], ["Si", 0.4975, 0.9995, 0.0901], ["Si", 0.7531, 0.2509, 0.0874], ["Si", 0.5022, 0.5042, 0.0879], ["Si", 0.7479, 0.7587, 0.088], ["Si", 0.1335, 0.3729, 0.0419], ["Si", 0.3717, 0.1296, 0.0504], ["Si", 0.1283, 0.8757, 0.0422], ["Si", 0.3832, 0.6251, 0.0391], ["Si", 0.6343, 0.3844, 0.0447], ["Si", 0.8672, 0.1258, 0.0387], ["Si", 0.6208, 0.8868, 0.0428], ["Si", 0.8722, 0.6265, 0.0459], ["Si", 0.0274, 0.2248, 0.0004], ["Si", 0.2378, 0.0277, 0.004], ["Si", 0.0147, 0.7288, 0.0029], ["Si", 0.2951, 0.4598, 0.9987], ["Si", 0.4977, 0.2564, 0.0095], ["Si", 0.6953, 0.046, 0.9959], ["Si", 0.5305, 0.7407, 0.9965], ["Si", 0.7365, 0.5287, 0.9982], ["Ti", 0.2812, 0.9906, 0.8185], ["O", 0.4343, 0.1982, 0.5506], ["Ti", 0.0466, 0.78, 0.8185], ["O", 0.63, 0.6314, 0.9889], ["Ti", 0.6476, 0.9257, 0.7158], ["O", 0.0265, 0.4462, 0.8037], ["O", 0.5524, 0.751, 0.7343], ["O", 0.6834, 0.0412, 0.5519], ["O", 0.6057, 0.7281, 0.8217], ["O", 0.0959, 0.0836, 0.6574], ["O", 0.8689, 0.3763, 0.4493], ["Ti", 0.7081, 0.0541, 0.6191], ["O", 0.1676, 0.7989, 0.4868], ["Ti", 0.4885, 0.5533, 0.6069], ["O", 0.3863, 0.4205, 0.6227], ["O", 0.0451, 0.4783, 0.4918], ["O", 0.0417, 0.5617, 0.5781], ["O", 0.8889, 0.1595, 0.795], ["Ti", 0.5188, 0.0442, 0.5437], ["O", 0.7857, 0.3991, 0.7859], ["O", 0.3211, 0.9749, 0.9649], ["Ti", 0.6517, 0.6343, 0.7084], ["O", 0.7343, 0.7734, 0.6771], ["O", 0.7279, 0.7164, 0.4858], ["Ti", 0.392, 0.4835, 0.8323], ["O", 0.8463, 0.6422, 0.8237], ["Ti", 0.3597, 0.9039, 0.9135], ["O", 0.3985, 0.3522, 0.9845], ["O", 0.0031, 0.6353, 0.6608], ["O", 0.9542, 0.9041, 0.5482], ["O", 0.7768, 0.2521, 0.7138], ["O", 0.6747, 0.1795, 0.8365], ["O", 0.1465, 0.056, 0.5628], ["O", 0.3028, 0.9094, 0.638], ["O", 0.8115, 0.3836, 0.8744], ["O", 0.6126, 0.0275, 0.7625], ["O", 0.3212, 0.192, 0.6232], ["O", 0.915, 0.3068, 0.5582], ["O", 0.3745, 0.3719, 0.458], ["Ti", 0.2591, 0.1912, 0.5499], ["O", 0.8883, 0.1366, 0.8865], ["O", 0.1836, 0.3337, 0.5604], ["O", 0.0405, 0.9345, 0.7307], ["O", 0.0632, 0.6907, 0.8683], ["Ti", 0.1794, 0.6251, 0.912], ["O", 0.4094, 0.1235, 0.818], ["O", 0.5953, 0.4829, 0.7193], ["O", 0.5915, 0.1549, 0.9849], ["O", 0.9557, 0.4371, 0.7239], ["Ti", 0.6954, 0.3488, 0.8332], ["O", 0.3019, 0.0903, 0.7057], ["O", 0.5029, 0.9542, 0.8847], ["O", 0.0272, 0.0365, 0.4825], ["Ti", 0.0318, 0.0046, 0.6147], ["O", 0.8045, 0.5026, 0.9536], ["O", 0.5365, 0.2704, 0.7632], ["O", 0.7717, 0.8445, 0.7618], ["O", 0.8049, 0.6125, 0.7318], ["Ti", 0.4772, 0.7484, 0.7881], ["O", 0.529, 0.2636, 0.6703], ["O", 0.8794, 0.0739, 0.6041], ["O", 0.235, 0.5247, 0.9566], ["O", 0.0375, 0.2092, 0.7286], ["Y", 0.9265, 0.7856, 0.7092], ["Ti", 0.5608, 0.0582, 0.8162], ["Ti", 0.097, 0.9168, 0.5246], ["Ti", 0.3896, 0.0383, 0.6589], ["O", 0.7734, 0.4886, 0.5379], ["O", 0.9231, 0.8978, 0.8302], ["O", 0.54, 0.5277, 0.487], ["Ti", 0.9528, 0.2947, 0.8977], ["O", 0.826, 0.4445, 0.634], ["O", 0.0889, 0.2589, 0.8635], ["Ti", 0.3137, 0.8198, 0.589], ["O", 0.2426, 0.1931, 0.4906], ["O", 0.5954, 0.6588, 0.5693], ["O", 0.5229, 0.0361, 0.4849], ["O", 0.0904, 0.383, 0.643], ["O", 0.8426, 0.7057, 0.5927], ["O", 0.9739, 0.2815, 0.9556], ["O", 0.3723, 0.8765, 0.4523], ["O", 0.2586, 0.9859, 0.8771], ["Ti", 0.6938, 0.7389, 0.617], ["Ti", 0.619, 0.317, 0.7177], ["O", 0.8724, 0.8831, 0.4517], ["O", 0.5034, 0.95, 0.6885], ["Ti", 0.9095, 0.5485, 0.7763], ["Ti", 0.7668, 0.3769, 0.5849], ["Ti", 0.0404, 0.4225, 0.5477], ["O", 0.5849, 0.4163, 0.5862], ["O", 0.4036, 0.9184, 0.5535], ["Ti", 0.9001, 0.2774, 0.7506], ["O", 0.1486, 0.8048, 0.576], ["O", 0.5242, 0.0828, 0.6149], ["Ti", 0.1341, 0.408, 0.8457], ["O", 0.5504, 0.4316, 0.8438], ["O", 0.2874, 0.3706, 0.8104], ["O", 0.0156, 0.6851, 0.7674], ["O", 0.0392, 0.4647, 0.8941], ["O", 0.9924, 0.8588, 0.6407], ["O", 0.2836, 0.3494, 0.7032], ["O", 0.5831, 0.6199, 0.6495], ["Ti", 0.1226, 0.0676, 0.7208], ["O", 0.2666, 0.5221, 0.8709], ["O", 0.131, 0.1213, 0.9865], ["O", 0.4269, 0.9013, 0.802], ["Ti", 0.5062, 0.2672, 0.6117], ["Ti", 0.6439, 0.8798, 0.9096], ["Y", 0.337, 0.2339, 0.7594], ["Ti", 0.843, 0.0632, 0.8383], ["Ti", 0.9685, 0.4698, 0.6662], ["O", 0.7503, 0.7631, 0.8933], ["Ti", 0.7626, 0.7988, 0.8185], ["O", 0.7469, 0.199, 0.4856], ["O", 0.7224, 0.9767, 0.9496], ["O", 0.1977, 0.0881, 0.78], ["Y", 0.877, 0.5955, 0.8974], ["O", 0.6562, 0.8891, 0.6082], ["O", 0.3647, 0.6645, 0.5977], ["Ti", 0.254, 0.3355, 0.6492], ["O", 0.7352, 0.0186, 0.6772], ["O", 0.0345, 0.6848, 0.954], ["O", 0.3854, 0.6103, 0.7955], ["O", 0.2845, 0.7491, 0.9128], ["Ti", 0.003, 0.7132, 0.6045], ["O", 0.5182, 0.806, 0.9479], ["O", 0.699, 0.9523, 0.8445], ["O", 0.6912, 0.2307, 0.6036], ["Ti", 0.6624, 0.5958, 0.519], ["O", 0.1898, 0.846, 0.8082], ["Y", 0.8629, 0.104, 0.5299]]}, "definitions": "The barrier for holes is the channel's valence edge less the insulator's, and that for electrons is the insulator's conduction edge less the channel's. By our own rule, the glass's valence edge passes over one filled level for every 20 anions, which in oxides usually puts it 0.2 to 0.7 eV under the highest, and with nitrogen can put it further. Its conduction edge passes over up to as many empty levels that are spread over fewer than ten atoms.", "run_times": ["r²SCAN and HSE06 on the channel's crystal in our DFT code (8 atoms): 26 s on 16 vCPUs (Intel Xeon).", "melt, quench and vibrations of the glass with PET-MAD, 6 runs (106 atoms): 1,101 to 1,842 s each on 4 vCPUs (AMD EPYC, Intel Xeon).", "r²SCAN relaxation of the glass in our DFT code, 6 runs (106 atoms): 194 to 820 s each on 16 vCPUs (Intel Xeon).", "levels of the glass in our DFT code, once with HSE06 and twice with dielectric-dependent PBE0, 6 runs (106 atoms): 251 to 844 s each on 16 vCPUs (AMD EPYC, Intel Xeon).", "melt and quench of the insulator on the channel with PET-MAD, 10 runs (219 atoms): 525 to 1,972 s each on 16 vCPUs (AMD EPYC, Intel Xeon).", "r²SCAN relaxation of the stack in our DFT code, 10 runs (219 atoms): 148 to 426 s each on 16 vCPUs (AMD EPYC, Intel Xeon)."]}